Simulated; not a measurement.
{"formula": "Sc3CoSn2", "space_group": "Pnma", "property": "Mössbauer parameters", "of": {"nucleus": "119Sn"}, "method": {"name": "r²SCAN", "program": "dft", "known_error": "In our tests its isomer shifts missed 27 measured ones by 0.12 mm/s on average, and its splittings were typically a quarter off, and too large for tin(II)."}, "notes": ["The parameters are for atoms at rest. Velocities are for the γ ray of 23.87 keV. The splitting has the sign of eQVzz, for the excited level's tabulated quadrupole moment Q of −132 mb (Stone, IAEA, INDC(NDS)-0833, 2021). A site's number counts its element's sites in the structure's order.", "The hyperfine field rests on the calculated magnetic order, leaves out its orbital and dipolar parts, and isn't given as a value. At Sb in Pd₂MnSb it was 15% too large (Phys. Rev. C 13, OSTI 7362589).", "The isomer shift is against CaSnO₃ or SnO₂, from the density at the nucleus by a straight line that is fitted to the measured shifts of 27 sites. How well it ranks similar crystals hasn't been tested.", "Spin–orbit coupling is left out, which can move the gradients at and beside Sn. In our tests it moved some heavy elements' by next to nothing, and Bi's in Bi₂Se₃ by over half.", "The gradients are those of the magnetic state, whose order, uneven filling of the orbitals or slight distortion can give a site a gradient or an asymmetry that the structure's symmetry forbids.", "The remaining notes are on the crystal's structure and ground state.", "r²SCAN puts the magnetic metals Cr, Fe and Co too low in energy beside many of their compounds, so one that has been made can seem unstable, most of all where that element is among its competing phases.", "r²SCAN can give a metal moments that are too large, or that the real one lacks, and can choose the wrong order."], "caution": "The crystal's structure or ground state is in some doubt; see the notes after the results.", "structure": {"cell": {"a": 11.463, "b": 4.366, "c": 10.126}, "sites": [["Sc", "4c", 0.0536, 0.25, 0.1425], ["Sc", "4c", 0.2405, 0.25, 0.803], ["Sc", "4c", 0.3544, 0.25, 0.0737], ["Co", "4c", 0.119, 0.25, 0.391], ["Sn", "4c", 0.0011, 0.25, 0.667], ["Sn", "4c", 0.3223, 0.25, 0.5031]], "relaxed_in": "r²SCAN", "starting_structure": "a guess, made by putting other elements into a known structure and scaling its cell"}, "values": {"sites": {"Sn1": {"isomer_shift_mm_per_s": 1.69, "quadrupole_splitting_mm_per_s": -0.74, "Vzz_1e21_V_per_m2": 8.93, "asymmetry": 0.07, "Vzz_axis": "at 85° to its shortest bond (to Co)", "contact_hyperfine_field_T": null}, "Sn2": {"isomer_shift_mm_per_s": 1.73, "quadrupole_splitting_mm_per_s": -0.65, "Vzz_1e21_V_per_m2": 7.82, "asymmetry": 0.24, "Vzz_axis": "at 60° to its shortest bond (to Co)", "contact_hyperfine_field_T": null}}, "mean_isomer_shift_mm_per_s": 1.71}, "ground_state": {"method": "r²SCAN", "program": "dft", "energy_above_hull_meV_per_atom": 55, "magnetic_order": "antiferromagnetic", "kind_of_order_is_decided_in_this_method": false}, "notes_on_the_results": {"notes": ["At Sn1 the calculation gives a contact hyperfine field of size 0.1 T.", "At Sn2 the calculation gives a contact hyperfine field of size 1.1 T.", "By Löwdin's projections, Sn1's valence shell holds 1.42 s and 3.49 p electrons, of which the p orbital along the axis of Vzz holds 1.12 electrons, and the two across it 1.19 each on average; Sn2's valence shell holds 1.44 s and 3.53 p electrons, of which the p orbital along the axis of Vzz holds 1.13 electrons, and the two across it 1.20 each on average. These counts move charge from anions to cations, so they compare only between sites with like neighbours, and to about 0.03 electron. In our tests an imbalance of under 0.2 electron followed the gradient poorly. In a few test crystals an s electron was worth about +3.6 mm/s of shift, and a p electron −0.4.", "The remaining notes are on the crystal's structure and ground state.", "The magnetic order is undecided, since the lowest states are too close to rank with confidence."]}, "run_times": {"this_property": ["r²SCAN single point with electric field gradients, 2 runs (24 atoms, spin-polarised): 6.2 min (192 k-points) and 12 min (400 k-points) on 16 vCPUs (Intel Xeon).", "r²SCAN single point (24 atoms, 192 k-points, spin-polarised): 7.4 min on 16 vCPUs (Intel Xeon).", "Together these used 6.7 vCPU-hours."]}}